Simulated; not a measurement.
{"formula": "Sc3ZnIn", "space_group": "Cmcm", "property": "electric field gradients and quadrupole couplings", "method": {"name": "r²SCAN", "program": "dft", "known_error": "In our tests on 74 crystals, none a known magnet or with a U, 83 quadrupole couplings lay typically 10% from the measured ones, but small ones can be far off, and in four salts with nearly degenerate d orbitals Fe's Mössbauer splittings were mostly 1.6 to 3 times too large."}, "notes": ["The gradients are for atoms at rest. Vzz is the tensor's principal value of largest size. A coupling is the size of eQVzz/h, for the isotope's tabulated quadrupole moment Q (Stone, IAEA, INDC(NDS)-0833, 2021). A site's number counts its element's sites in the structure's order.", "Spin–orbit coupling is left out, which can move the gradients at and beside In. In our tests it moved some heavy elements' by next to nothing, and Bi's in Bi₂Se₃ by over half.", "The gradients are those of the magnetic state, whose order, uneven filling of the orbitals or slight distortion can give a site a gradient or an asymmetry that the structure's symmetry forbids. Where it makes a site's atoms differ, the largest is given. An NQR line leaves out the hyperfine field of that order, which would split it.", "The remaining notes are on the crystal's structure and ground state.", "r²SCAN can give a metal moments that are too large, or that the real one lacks, and can choose the wrong order."], "caution": "Some of these results are doubtful; see the notes after them.", "structure": {"cell": {"a": 4.893, "b": 17.934, "c": 4.893}, "sites": [["Sc", "4c", 0, 0.0576, 0.25], ["Sc", "4c", 0, 0.2497, 0.25], ["Sc", "4c", 0, 0.4414, 0.25], ["Zn", "4c", 0, 0.6489, 0.25], ["In", "4c", 0, 0.8477, 0.25]], "relaxed_in": "r²SCAN", "starting_structure": "a calculated one from the Alexandria database"}, "values": {"sites": {"Sc1": {"Vzz_1e21_V_per_m2": 0.8, "asymmetry": 0.13, "isotope": "45Sc", "quadrupole_coupling_size_MHz": 4.26, "highest_NQR_line_MHz": 0.911}, "Sc2": {"Vzz_1e21_V_per_m2": -0.1, "asymmetry": 0.1, "isotope": "45Sc", "quadrupole_coupling_size_MHz": 0.528, "highest_NQR_line_MHz": 0.113}, "Sc3": {"Vzz_1e21_V_per_m2": 0.35, "asymmetry": 0.26, "isotope": "45Sc", "quadrupole_coupling_size_MHz": 1.88, "highest_NQR_line_MHz": 0.4}, "Zn": {"Vzz_1e21_V_per_m2": -1.81, "asymmetry": 0.05, "isotope": "67Zn", "quadrupole_coupling_size_MHz": 5.33, "highest_NQR_line_MHz": 1.6}, "In": {"Vzz_1e21_V_per_m2": -1.11, "asymmetry": 0.29, "Vzz_axis": "along b", "isotope": "115In", "quadrupole_coupling_size_MHz": 20.6, "highest_NQR_line_MHz": 3.42}}}, "ground_state": {"method": "r²SCAN", "program": "dft", "energy_above_hull_meV_per_atom": 75, "magnetic_order": "ferromagnetic"}, "notes_on_the_results": {"notes": ["By Löwdin's projections, In's p orbital along the axis of Vzz holds 1.05 electrons, and the two across it 1.06 each on average. These counts move charge from anions to cations, so they compare only between sites with like neighbours, and to about 0.03 electron. In our tests an imbalance of under 0.2 electron followed the gradient poorly.", "At Sc1, Sc2, Sc3 and Zn, a coarser mesh of k-points may change the gradient by up to a quarter, or by 0.04 × 10²¹ V/m² where it is small."]}, "run_times": {"this_property": ["r²SCAN single point with electric field gradients, 2 runs (10 atoms, spin-polarised): 62 s (972 k-points) and 2.1 min (1,944 k-points) on 16 vCPUs (AMD EPYC).", "r²SCAN single point (10 atoms, 400 k-points, spin-polarised): 53 s on 16 vCPUs (Intel Xeon).", "Together these used 65 vCPU-minutes."]}}